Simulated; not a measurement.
{"formula": "K2AgF4", "space_group": "P2_1/c", "property": "band gap", "method": {"name": "HSE06, without phonons or spin–orbit coupling", "program": "dft", "known_error": "We have no test on such magnets, and in our tests on 44 magnetic insulators of 3d metals HSE06 missed the measured gap by 0.7 eV on average."}, "notes": ["The least direct gap is taken within one spin.", "HSE06's band edges were sought on its k-mesh, at points where the ground state's bands lie at or near their edges, and where its own levels pointed to a narrower gap. So a place that symmetry doesn't fix is usually taken from those bands, and is only rough.", "Coordinates of k are in the reciprocal axes of the conventional cell.", "The remaining notes are on the crystal's structure and ground state.", "r²SCAN can choose the wrong magnetic order, or give one to a crystal that really has none."], "caution": "The crystal's structure or ground state is in some doubt; see the notes after the results.", "values": {"band_gap_eV": 3.0, "gap_type": "between opposite spins", "valence_top_at": "zone-boundary point k = (0.5, 0, 0)", "conduction_bottom_at": "near k = (0.22, 0, −0.45)", "least_direct_gap_eV": 3.48, "least_direct_gap_at": "Γ", "sizes_of_the_largest_moments_within_atomic_spheres_μB": {"Ag": 0.61}}, "structure": {"cell": {"a": 3.75, "b": 10.12, "c": 6.388, "beta": 91.57}, "sites": [["K", "4e", 0.4829, 0.1822, 0.5827], ["Ag", "2a", 0, 0, 0], ["F", "4e", 0.0136, 0.6904, 0.6271], ["F", "4e", 0.4072, 0.0536, 0.2198]], "relaxed_in": "r²SCAN", "starting_structure": "a calculated one from the Materials Project"}, "ground_state": {"method": "r²SCAN", "program": "dft", "energy_above_hull_meV_per_atom": 0, "band_gap_eV": 1.28, "magnetic_order": "ferromagnetic", "kind_of_order_is_decided_in_this_method": false}, "notes_on_the_results": {"notes": ["The valence top is in the majority spin, and the conduction bottom in the other.", "The remaining notes are on the crystal's structure and ground state.", "The magnetic order is undecided, since the lowest states are too close to rank with confidence.", "The gap depends on the order: in r²SCAN and on the same k-points, another state, with opposed spins and no net moment, has a gap that is 0.06 eV wider."]}, "run_times": {"this_property": ["HSE06 single point with band energies (14 atoms, 30 k-points, bands at 7 k-points, spin-polarised): 36 s on 16 vCPUs (AMD EPYC)."]}}